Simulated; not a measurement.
{"formula": "Y2Ti4O11", "space_group": "C2/c", "property": "large polarons", "method": {"name": "r²SCAN, by Fröhlich's model and Feynman's solution of it, from the band masses, the Born charges and the vibrations at Γ", "program": "dft", "known_error": "In our tests on six simple semiconductors and halides, the electrons' coupling lay within 20% of the value that follows from measurements in five (listed by Devreese, arXiv:cond-mat/0004497) and was half of it in CuCl (whose measured phonon we took from memory), and holes, edges of d or f bands and compounds of Pb, Bi or Po weren't tested."}, "notes": ["Masses are in electron masses, at the polar phonons' energy from each band edge, and α is the Fröhlich coupling. The model leaves out short-range forces, which can trap a carrier whatever its α.", "Here k is in the reciprocal vectors of the cell that is given.", "The remaining notes are on the crystal's structure and ground state.", "In a wide-gap oxide of Ti, V, Nb, Ta, Mo or W, the gap in r²SCAN is typically 0 to 15% below the measured edge of absorption, by our tests."], "values": {"electron_frohlich_coupling": 6.63, "electron_polaron_binding_meV": null, "electron_polaron_mass_m_e": null, "hole_frohlich_coupling": 5.09, "hole_polaron_binding_meV": 422, "hole_polaron_mass_m_e": null, "mean_longitudinal_polar_phonon_meV": 77}, "structure": {"cell": {"a": 13.288, "b": 5.041, "c": 12.508, "beta": 109}, "sites": [["Y", "8f", 0.197, 0.0093, 0.095], ["Ti", "8f", 0.0308, 0.4486, 0.9027], ["Ti", "8f", 0.1134, 0.0583, 0.3104], ["O", "4e", 0, 0.3473, 0.25], ["O", "8f", 0.0467, 0.1384, 0.6664], ["O", "8f", 0.0698, 0.3452, 0.0568], ["O", "8f", 0.1398, 0.2682, 0.4442], ["O", "8f", 0.1621, 0.2381, 0.9018], ["O", "8f", 0.2223, 0.1817, 0.2762]], "relaxed_in": "r²SCAN", "starting_structure": "a guess, made by putting other elements into another crystal's structure, and relaxing or resizing it with learned potentials"}, "ground_state": {"method": "r²SCAN", "program": "dft", "energy_above_hull_meV_per_atom": 3, "magnetic_order": "none"}, "notes_on_the_results": {"notes": ["ε∞ is 4.90 and ε₀ is 26.2, and 1/ε∞ − 1/ε₀, as a mean over directions, is 0.166. The longitudinal polar modes that screen most lie between 39 and 104 meV.", "Electrons, at the zone-boundary point k = (1, 0, 0): the conductivity mass is 14, and α uses ⟨√m⟩² = 8.6, over 2 bands. Summed over the polar modes, α is 6.63, and with a mean phonon of 77 meV the length √(ħ/2mω) is 2.4 Å. The polaron is bound by 581 meV, and its mass is 150. The bands' mixing, which is left out, would make the polaron heavier. By direction and band, the masses run from about 5.2 to 16 or more, so one mass stands for them only roughly. The polaron's binding and mass count as no value, since so strongly coupled a carrier may well trap itself and hop, which a large polaron's model doesn't describe. Many carriers would lie further from the edge than the band was followed, so the conductivity mass and the polaron's mass are rough.", "Holes, at the zone-boundary point k = (1, 0, 0): the conductivity mass is 6.6, and α uses ⟨√m⟩² = 5.1, over 2 bands. Summed over the polar modes, α is 5.09, and with a mean phonon of 77 meV the length √(ħ/2mω) is 3.1 Å. The polaron is bound by 422 meV, and its mass is 33. With the band's anisotropy, the coupling adds to the polaron's mass, to first order, as α = 5.98 would in a round band. The bands' mixing, which is left out, would make the polaron heavier. By direction and band, the masses run from about 1.9 to 29 or more, so one mass stands for them only roughly. The polaron's mass counts as no value, since at so strong a coupling it rises steeply with any error in α, and the carrier may trap itself. Many carriers would lie further from the edge than the band was followed, so the conductivity mass and the polaron's mass are rough.", "Each band within 0.12 eV of an edge is calculated out to 0.4 Å⁻¹ from it, and interpolated smoothly between the calculated directions. The conductivity mass is from the carriers' mean squared speed in those bands, by Boltzmann's weights. Their kT is set to two fifths of the phonons' energy, so that a parabolic band's current would be carried at that energy.", "For the coupling and the range of masses, a band is taken as a parabola in each direction, which understates α and the polaron's mass where it flattens further out. Where it doesn't reach the phonons' energy, the parabola is fitted where it comes nearest to that, and is rough. In the coupling, a split-off band counts by its Boltzmann factor at 300 K, or is left out if it's over 0.04 eV away and flat in some direction. A polaron's mass is the conductivity mass times the factor that Feynman's whole solution gives for the ellipsoid that best fits its band."]}, "run_times": {"this_property": ["r²SCAN DFPT Γ-point phonons, permittivity and Born charges with their ground state (34 atoms, 30 k-points, further k-points of its own for the field's response): 2.4 min on 16 vCPUs (AMD EPYC).", "r²SCAN single point with band energies (34 atoms, 30 k-points, bands at 105 k-points): 24 s on 16 vCPUs (AMD EPYC).", "Together these used 44 vCPU-minutes."]}}